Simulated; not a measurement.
{"material": "amorphous Si₀.₆Zr₀.₄O₁.₇₁N₀.₁₉ on 4H-SiC", "family": "amorphous insulators on GaN and silicon carbide", "design": {"channel": "4H-SiC", "host": "Si", "guest": "Zr", "share": 0.4, "nitrogen": 0.1}, "what": "one periodic stack of amorphous Si₀.₆Zr₀.₄O₁.₇₁N₀.₁₉ and 4H-SiC(0001), with two interfaces", "formula": "Zr14C120H24N8O70Si141", "method": "Quenched from the melt with the learned potential PET-MAD, and partly relaxed in r²SCAN with the channel's inner planes held. The barriers use this stack's line-up, HSE06 edges for the channel, and dielectric-dependent PBE0 edges for the vibrating glass. The channel is two mirrored halves, whose backs are capped with hydrogen and face each other across a gap.", "check_against_measurements": {"summary": "Barriers for holes were compared with 18 photoemission values from three groups, mostly of simple oxides on GaN. A change of insulator within one group's values was 0.63 eV off, against 1.03 eV for predicting no change, but among the metal oxides alone it was hardly better than predicting no change. Barriers for electrons failed the same check (1.6 eV off, no better than no change), and oxynitrides, the interface's own dipole and the other properties are unchecked.", "properties": {"barrier for holes": {"bar": "missed, with an error in a change of 0.63 eV, where 0.5 was allowed and predicting no change gives 1.03", "least_change_taken_as_resolved": "0.65 eV"}}, "failed": {"barrier for electrons": "an error in a change of 1.63 eV, against a bar of 0.50 and 1.60 for predicting no change"}}, "known_limit": "Against 12 measured cases on GaN and SiC, ten of this method's conduction edges were within about 0.8 eV, as often high as low. MgO's was about 3 eV too low, and that of an oxide of Al and Ti 1.5 eV too high. So a change in the barrier for electrons between insulators was no better than predicting none.", "caveats": ["By our own rule, a cell is partly crystallised if its cations' strongest Bragg peak is over half a perfect crystal's. Glassy ones have 0.15 to 0.4 of it, and some lie between.", "The hybrid's gaps of these glasses can miss those of real films by about 2 eV either way. Silica's is 9.9 eV against a measured 8.9 (Afanas'ev and Stesmans, 2000), and MgO's barriers on GaN are 2.3 eV for holes and 0.1 for electrons, against a measured 1.2 and 2.8 (Supardan and colleagues, 2019)."], "against_photoemission": "This very pair wasn't compared. In the check's SiO₂ on 4H-SiC, the insulator's conduction edge over the channel's valence edge is 0.13 eV above one group's measured value, and the barrier for holes is 0.88 eV above one group's measured value. Nitrogen moves the valence edge, and this design may miss by another amount.", "quench_ps": 14.1, "partly_crystallised": false, "strongest_bragg_peak_of_the_cations": 0.256, "barriers_ev": {"electrons": 1.03, "holes": 2.465}, "r2scan_gap_at_one_k_point_ev": 1.896, "largest_force_left_ev_angstrom": 0.086, "structure_from_learned_potential": {"lattice_angstrom": [[9.228, 5.328, 0.0], [-9.228, 5.328, 0.0], [0.0, 0.0, 45.256]], "sites_fractional": [["Si", 0.996, 0.5031, 0.6049], ["Si", 0.1647, 0.8295, 0.6041], ["Si", 0.0101, 0.0038, 0.6046], ["Si", 0.1606, 0.3401, 0.6109], ["Si", 0.3367, 0.6694, 0.6056], ["Si", 0.3371, 0.1698, 0.6066], ["Si", 0.5109, 0.5067, 0.6078], ["Si", 0.6747, 0.8434, 0.6055], ["Si", 0.5001, 0.0042, 0.6045], ["Si", 0.6718, 0.3347, 0.6034], ["Si", 0.8358, 0.6751, 0.6029], ["Si", 0.834, 0.1654, 0.603], ["C", 0.1677, 0.6647, 0.5912], ["C", 0.3318, 0.0012, 0.5916], ["C", 0.1725, 0.1769, 0.5936], ["C", 0.3361, 0.4996, 0.5947], ["C", 0.5036, 0.838, 0.5924], ["C", 0.5033, 0.3363, 0.5928], ["C", 0.6671, 0.673, 0.5913], ["C", 0.841, 0.0025, 0.5905], ["C", 0.6674, 0.1665, 0.5901], ["C", 0.8333, 0.5051, 0.5902], ["C", 0.0038, 0.8363, 0.59], ["C", 0.9991, 0.3367, 0.5921], ["Si", 0.1667, 0.6659, 0.5497], ["Si", 0.3327, 0.0003, 0.5498], ["Si", 0.1681, 0.1697, 0.5509], ["Si", 0.3335, 0.4988, 0.5514], ["Si", 0.5007, 0.834, 0.5501], ["Si", 0.4999, 0.334, 0.5503], ["Si", 0.6659, 0.6676, 0.5497], ["Si", 0.8347, 0.9999, 0.5494], ["Si", 0.6666, 0.1664, 0.5491], ["Si", 0.8334, 0.5007, 0.5491], ["Si", 0.0007, 0.834, 0.5491], ["Si", 0.0007, 0.3342, 0.5502], ["C", 0.1667, 0.5, 0.5361], ["C", 0.3333, 0.8333, 0.5361], ["C", 0.1667, 1.0, 0.5361], ["C", 0.3333, 0.3333, 0.5361], ["C", 0.5, 0.6667, 0.5361], ["C", 0.5, 0.1667, 0.5361], ["C", 0.6667, 0.5, 0.5361], ["C", 0.8333, 0.8333, 0.5361], ["C", 0.6667, 1.0, 0.5361], ["C", 0.8333, 0.3333, 0.5361], ["C", 0.0, 0.6667, 0.5361], ["C", 0.0, 0.1667, 0.5361], ["Si", 0.1667, 0.5, 0.4943], ["Si", 0.3333, 0.8333, 0.4943], ["Si", 0.1667, 1.0, 0.4943], ["Si", 0.3333, 0.3333, 0.4943], ["Si", 0.5, 0.6667, 0.4943], ["Si", 0.5, 0.1667, 0.4943], ["Si", 0.6667, 0.5, 0.4943], ["Si", 0.8333, 0.8333, 0.4943], ["Si", 0.6667, 1.0, 0.4943], ["Si", 0.8333, 0.3333, 0.4943], ["Si", 0.0, 0.6667, 0.4943], ["Si", 0.0, 0.1667, 0.4943], ["C", 0.1667, 0.6667, 0.4803], ["C", 0.3333, 0.0, 0.4803], ["C", 0.1667, 0.1667, 0.4803], ["C", 0.3333, 0.5, 0.4803], ["C", 0.5, 0.8333, 0.4803], ["C", 0.5, 0.3333, 0.4803], ["C", 0.6667, 0.6667, 0.4803], ["C", 0.8333, 0.0, 0.4803], ["C", 0.6667, 0.1667, 0.4803], ["C", 0.8333, 0.5, 0.4803], ["C", 0.0, 0.8333, 0.4803], ["C", 0.0, 0.3333, 0.4803], ["Si", 0.1667, 0.6667, 0.4386], ["Si", 0.3333, 0.0, 0.4386], ["Si", 0.1667, 0.1667, 0.4386], ["Si", 0.3333, 0.5, 0.4386], ["Si", 0.5, 0.8333, 0.4386], ["Si", 0.5, 0.3333, 0.4386], ["Si", 0.6667, 0.6667, 0.4386], ["Si", 0.8333, 0.0, 0.4386], ["Si", 0.6667, 0.1667, 0.4386], ["Si", 0.8333, 0.5, 0.4386], ["Si", 0.0, 0.8333, 0.4386], ["Si", 0.0, 0.3333, 0.4386], ["C", 1.0, 0.5, 0.4248], ["C", 0.1667, 0.8333, 0.4248], ["C", 0.0, 0.0, 0.4248], ["C", 0.1667, 0.3333, 0.4248], ["C", 0.3333, 0.6667, 0.4248], ["C", 0.3333, 0.1667, 0.4248], ["C", 0.5, 0.5, 0.4248], ["C", 0.6667, 0.8333, 0.4248], ["C", 0.5, 1.0, 0.4248], ["C", 0.6667, 0.3333, 0.4248], ["C", 0.8333, 0.6667, 0.4248], ["C", 0.8333, 0.1667, 0.4248], ["Si", 1.0, 0.5, 0.383], ["Si", 0.1667, 0.8333, 0.383], ["Si", 0.0, 0.0, 0.383], ["Si", 0.1667, 0.3333, 0.383], ["Si", 0.3333, 0.6667, 0.383], ["Si", 0.3333, 0.1667, 0.383], ["Si", 0.5, 0.5, 0.383], ["Si", 0.6667, 0.8333, 0.383], ["Si", 0.5, 1.0, 0.383], ["Si", 0.6667, 0.3333, 0.383], ["Si", 0.8333, 0.6667, 0.383], ["Si", 0.8333, 0.1667, 0.383], ["C", 0.1667, 0.6667, 0.3691], ["C", 0.3333, 0.0, 0.3691], ["C", 0.1667, 0.1667, 0.3691], ["C", 0.3333, 0.5, 0.3691], ["C", 0.5, 0.8333, 0.3691], ["C", 0.5, 0.3333, 0.3691], ["C", 0.6667, 0.6667, 0.3691], ["C", 0.8333, 0.0, 0.3691], ["C", 0.6667, 0.1667, 0.3691], ["C", 0.8333, 0.5, 0.3691], ["C", 0.0, 0.8333, 0.3691], ["C", 0.0, 0.3333, 0.3691], ["H", 0.1667, 0.6667, 0.3454], ["H", 0.3333, 0.0, 0.3454], ["H", 0.1667, 0.1667, 0.3454], ["H", 0.3333, 0.5, 0.3454], ["H", 0.5, 0.8333, 0.3454], ["H", 0.5, 0.3333, 0.3454], ["H", 0.6667, 0.6667, 0.3454], ["H", 0.8333, 0.0, 0.3454], ["H", 0.6667, 0.1667, 0.3454], ["H", 0.8333, 0.5, 0.3454], ["H", 0.0, 0.8333, 0.3454], ["H", 0.0, 0.3333, 0.3454], ["Si", 0.994, 0.5005, 0.9995], ["Si", 0.1634, 0.8359, 0.9999], ["Si", 0.9985, 0.0017, 0.0002], ["Si", 0.1651, 0.3381, 0.9999], ["Si", 0.3304, 0.6681, 0.0009], ["Si", 0.3292, 0.1666, 0.9992], ["Si", 0.496, 0.5013, 0.9992], ["Si", 0.6607, 0.8347, 0.9985], ["Si", 0.4959, 0.9966, 0.9989], ["Si", 0.6647, 0.3371, 0.999], ["Si", 0.8322, 0.6717, 0.0007], ["Si", 0.8313, 0.1674, 0.0003], ["C", 0.1625, 0.6681, 0.0131], ["C", 0.3325, 0.0013, 0.0134], ["C", 0.1648, 0.1702, 0.0136], ["C", 0.3308, 0.5011, 0.0144], ["C", 0.4978, 0.8342, 0.0144], ["C", 0.496, 0.3336, 0.0127], ["C", 0.6628, 0.6691, 0.0129], ["C", 0.8299, 0.9987, 0.013], ["C", 0.6627, 0.1668, 0.0126], ["C", 0.8304, 0.5025, 0.0143], ["C", 0.9989, 0.8364, 0.0147], ["C", 0.9981, 0.3355, 0.0139], ["Si", 0.1656, 0.667, 0.0553], ["Si", 0.3336, 0.0003, 0.0553], ["Si", 0.1666, 0.1676, 0.0554], ["Si", 0.3329, 0.4999, 0.0557], ["Si", 0.5, 0.8337, 0.0557], ["Si", 0.4991, 0.3332, 0.055], ["Si", 0.6657, 0.6673, 0.0551], ["Si", 0.8325, 0.9992, 0.0552], ["Si", 0.6657, 0.1667, 0.055], ["Si", 0.833, 0.5003, 0.0556], ["Si", 1.0, 0.8338, 0.0559], ["Si", 0.9999, 0.3339, 0.0555], ["C", 0.1667, 0.5, 0.0694], ["C", 0.3333, 0.8333, 0.0694], ["C", 0.1667, 1.0, 0.0694], ["C", 0.3333, 0.3333, 0.0694], ["C", 0.5, 0.6667, 0.0694], ["C", 0.5, 0.1667, 0.0694], ["C", 0.6667, 0.5, 0.0694], ["C", 0.8333, 0.8333, 0.0694], ["C", 0.6667, 1.0, 0.0694], ["C", 0.8333, 0.3333, 0.0694], ["C", 0.0, 0.6667, 0.0694], ["C", 0.0, 0.1667, 0.0694], ["Si", 0.1667, 0.5, 0.1113], ["Si", 0.3333, 0.8333, 0.1113], ["Si", 0.1667, 1.0, 0.1113], ["Si", 0.3333, 0.3333, 0.1113], ["Si", 0.5, 0.6667, 0.1113], ["Si", 0.5, 0.1667, 0.1113], ["Si", 0.6667, 0.5, 0.1113], ["Si", 0.8333, 0.8333, 0.1113], ["Si", 0.6667, 1.0, 0.1113], ["Si", 0.8333, 0.3333, 0.1113], ["Si", 0.0, 0.6667, 0.1113], ["Si", 0.0, 0.1667, 0.1113], ["C", 0.1667, 0.6667, 0.1252], ["C", 0.3333, 0.0, 0.1252], ["C", 0.1667, 0.1667, 0.1252], ["C", 0.3333, 0.5, 0.1252], ["C", 0.5, 0.8333, 0.1252], ["C", 0.5, 0.3333, 0.1252], ["C", 0.6667, 0.6667, 0.1252], ["C", 0.8333, 0.0, 0.1252], ["C", 0.6667, 0.1667, 0.1252], ["C", 0.8333, 0.5, 0.1252], ["C", 0.0, 0.8333, 0.1252], ["C", 0.0, 0.3333, 0.1252], ["Si", 0.1667, 0.6667, 0.1669], ["Si", 0.3333, 0.0, 0.1669], ["Si", 0.1667, 0.1667, 0.1669], ["Si", 0.3333, 0.5, 0.1669], ["Si", 0.5, 0.8333, 0.1669], ["Si", 0.5, 0.3333, 0.1669], ["Si", 0.6667, 0.6667, 0.1669], ["Si", 0.8333, 0.0, 0.1669], ["Si", 0.6667, 0.1667, 0.1669], ["Si", 0.8333, 0.5, 0.1669], ["Si", 0.0, 0.8333, 0.1669], ["Si", 0.0, 0.3333, 0.1669], ["C", 1.0, 0.5, 0.1807], ["C", 0.1667, 0.8333, 0.1807], ["C", 0.0, 0.0, 0.1807], ["C", 0.1667, 0.3333, 0.1807], ["C", 0.3333, 0.6667, 0.1807], ["C", 0.3333, 0.1667, 0.1807], ["C", 0.5, 0.5, 0.1807], ["C", 0.6667, 0.8333, 0.1807], ["C", 0.5, 1.0, 0.1807], ["C", 0.6667, 0.3333, 0.1807], ["C", 0.8333, 0.6667, 0.1807], ["C", 0.8333, 0.1667, 0.1807], ["Si", 1.0, 0.5, 0.2225], ["Si", 0.1667, 0.8333, 0.2225], ["Si", 0.0, 0.0, 0.2225], ["Si", 0.1667, 0.3333, 0.2225], ["Si", 0.3333, 0.6667, 0.2225], ["Si", 0.3333, 0.1667, 0.2225], ["Si", 0.5, 0.5, 0.2225], ["Si", 0.6667, 0.8333, 0.2225], ["Si", 0.5, 1.0, 0.2225], ["Si", 0.6667, 0.3333, 0.2225], ["Si", 0.8333, 0.6667, 0.2225], ["Si", 0.8333, 0.1667, 0.2225], ["C", 0.1667, 0.6667, 0.2365], ["C", 0.3333, 0.0, 0.2365], ["C", 0.1667, 0.1667, 0.2365], ["C", 0.3333, 0.5, 0.2365], ["C", 0.5, 0.8333, 0.2365], ["C", 0.5, 0.3333, 0.2365], ["C", 0.6667, 0.6667, 0.2365], ["C", 0.8333, 0.0, 0.2365], ["C", 0.6667, 0.1667, 0.2365], ["C", 0.8333, 0.5, 0.2365], ["C", 0.0, 0.8333, 0.2365], ["C", 0.0, 0.3333, 0.2365], ["H", 0.1667, 0.6667, 0.2601], ["H", 0.3333, 0.0, 0.2601], ["H", 0.1667, 0.1667, 0.2601], ["H", 0.3333, 0.5, 0.2601], ["H", 0.5, 0.8333, 0.2601], ["H", 0.5, 0.3333, 0.2601], ["H", 0.6667, 0.6667, 0.2601], ["H", 0.8333, 0.0, 0.2601], ["H", 0.6667, 0.1667, 0.2601], ["H", 0.8333, 0.5, 0.2601], ["H", 0.0, 0.8333, 0.2601], ["H", 0.0, 0.3333, 0.2601], ["O", 0.2356, 0.0411, 0.8526], ["Si", 0.5585, 0.899, 0.9408], ["O", 0.0178, 0.0035, 0.9641], ["O", 0.4982, 0.0205, 0.6407], ["Zr", 0.3419, 0.5247, 0.9378], ["O", 0.7605, 0.4205, 0.8314], ["O", 0.4815, 0.5031, 0.9632], ["Si", 0.3511, 0.6821, 0.8209], ["O", 0.6972, 0.8713, 0.6418], ["O", 0.6619, 0.0183, 0.6864], ["O", 0.7232, 0.0711, 0.7854], ["O", 0.6587, 0.8104, 0.7401], ["Si", 0.8181, 0.2121, 0.765], ["O", 0.1609, 0.8568, 0.9638], ["Zr", 0.2939, 0.207, 0.8288], ["N", 0.5381, 0.1835, 0.6935], ["O", 0.9805, 0.2526, 0.7581], ["Si", 0.6219, 0.0716, 0.8846], ["O", 0.8266, 0.3585, 0.7801], ["N", 0.1369, 0.3556, 0.6489], ["O", 0.4381, 0.8651, 0.7562], ["O", 0.167, 0.3557, 0.9626], ["Si", 0.0578, 0.9752, 0.7784], ["Zr", 0.967, 0.1835, 0.8616], ["O", 0.9784, 0.2891, 0.8221], ["O", 0.4904, 0.9728, 0.9624], ["O", 0.1502, 0.5103, 0.9138], ["Si", 0.7766, 0.0146, 0.6632], ["N", 0.8571, 0.3088, 0.6843], ["O", 0.5273, 0.3092, 0.7465], ["O", 0.3388, 0.6714, 0.6412], ["Si", 0.359, 0.4647, 0.864], ["N", 0.9379, 0.0916, 0.6837], ["O", 0.4668, 0.6494, 0.8005], ["O", 0.1867, 0.6004, 0.8088], ["Zr", 0.2609, 0.5619, 0.6779], ["O", 0.9046, 0.8878, 0.796], ["O", 0.2045, 0.312, 0.8546], ["O", 0.0004, 0.2025, 0.9038], ["O", 0.2866, 0.1976, 0.7086], ["Si", 0.0065, 0.2753, 0.6772], ["O", 0.1351, 0.8777, 0.7826], ["N", 0.2339, 0.7588, 0.8808], ["O", 0.1558, 0.665, 0.6884], ["O", 0.6879, 0.3286, 0.6391], ["O", 0.6966, 0.4983, 0.9016], ["Si", 0.5625, 0.5762, 0.8156], ["Si", 0.1493, 0.7994, 0.675], ["O", 0.4547, 0.7596, 0.9158], ["Si", 0.3963, 0.7675, 0.8814], ["O", 0.3343, 0.6692, 0.9653], ["Si", 0.4244, 0.1805, 0.722], ["Zr", 0.6378, 0.3403, 0.7962], ["O", 0.439, 0.6641, 0.7007], ["O", 0.0379, 0.0033, 0.6398], ["O", 0.554, 0.5247, 0.644], ["O", 0.9782, 0.4901, 0.9634], ["Zr", 0.3453, 0.953, 0.7816], ["O", 0.9059, 0.9841, 0.8495], ["Si", 0.4313, 0.0879, 0.6637], ["Si", 0.7095, 0.6117, 0.6631], ["N", 0.4641, 0.4348, 0.8383], ["Zr", 0.7355, 0.3744, 0.8779], ["O", 0.1497, 0.8054, 0.6394], ["Si", 0.1574, 0.9985, 0.9502], ["Si", 0.8714, 0.8394, 0.8313], ["O", 0.9958, 0.4909, 0.8649], ["Si", 0.8249, 0.4181, 0.662], ["Zr", 0.0989, 0.0359, 0.6813], ["O", 0.6543, 0.0252, 0.9168], ["O", 0.8355, 0.6795, 0.9649], ["O", 0.0498, 0.0251, 0.7446], ["O", 0.3534, 0.162, 0.6436], ["O", 0.7702, 0.1697, 0.8659], ["O", 0.2907, 0.9619, 0.6815], ["O", 0.8257, 0.1468, 0.6388], ["O", 0.3033, 0.1428, 0.963], ["O", 0.8349, 0.6919, 0.6384], ["Si", 0.5038, 0.4475, 0.7543], ["O", 0.6708, 0.3557, 0.9636], ["O", 0.6986, 0.7199, 0.8297], ["Zr", 0.147, 0.247, 0.7417], ["O", 0.8401, 0.1673, 0.9647], ["O", 0.1447, 0.9881, 0.915], ["O", 0.9641, 0.7763, 0.8468], ["O", 0.4451, 0.1608, 0.8037], ["Zr", 0.9744, 0.3104, 0.9361], ["Zr", 0.8134, 0.522, 0.9384], ["N", 0.6068, 0.5102, 0.7853], ["O", 0.1291, 0.3606, 0.7047], ["O", 0.6453, 0.8425, 0.9616], ["O", 0.334, 0.394, 0.7588], ["O", 0.3542, 0.0448, 0.7436], ["O", 0.0262, 0.8299, 0.6886], ["O", 0.557, 0.1804, 0.8841], ["O", 0.7671, 0.5131, 0.6796], ["O", 0.9692, 0.5032, 0.6409], ["O", 0.9946, 0.662, 0.9069], ["Si", 0.0923, 0.5963, 0.8936], ["O", 0.8438, 0.3645, 0.9135], ["Zr", 0.5898, 0.8614, 0.7763], ["Zr", 0.1184, 0.8683, 0.8799], ["Zr", 0.9795, 0.4622, 0.8203], ["O", 0.5197, 0.9201, 0.8679], ["O", 0.7055, 0.7251, 0.6863], ["O", 0.1606, 0.1379, 0.7934], ["O", 0.3873, 0.4676, 0.8985], ["Si", 0.5932, 0.6958, 0.7133], ["N", 0.3733, 0.6325, 0.856], ["Si", 0.6956, 0.1743, 0.7006], ["O", 0.7175, 0.1802, 0.7359], ["O", 0.424, 0.8528, 0.8122], ["O", 0.5656, 0.5414, 0.7253]]}, "structure_after_r2scan": {"lattice_angstrom": [[9.228, 5.328, 0.0], [-9.228, 5.328, 0.0], [0.0, 0.0, 45.256]], "sites_fractional": [["Si", 0.9963, 0.5007, 0.6052], ["Si", 0.1657, 0.8272, 0.6043], ["Si", 0.0101, 0.0007, 0.6047], ["Si", 0.1613, 0.3374, 0.6108], ["Si", 0.3376, 0.6673, 0.6061], ["Si", 0.3376, 0.167, 0.6067], ["Si", 0.5116, 0.5042, 0.6079], ["Si", 0.6751, 0.8406, 0.6056], ["Si", 0.5005, 0.0017, 0.6045], ["Si", 0.6725, 0.332, 0.6037], ["Si", 0.8363, 0.6723, 0.6031], ["Si", 0.8342, 0.1627, 0.6032], ["C", 0.1685, 0.6628, 0.5915], ["C", 0.3322, 0.9989, 0.5917], ["C", 0.1729, 0.1742, 0.5938], ["C", 0.3371, 0.498, 0.5949], ["C", 0.504, 0.8358, 0.5926], ["C", 0.5039, 0.334, 0.593], ["C", 0.6679, 0.6707, 0.5914], ["C", 0.8413, 0.0004, 0.5906], ["C", 0.6678, 0.1643, 0.5903], ["C", 0.8337, 0.5029, 0.5905], ["C", 0.0043, 0.8337, 0.5902], ["C", 0.9992, 0.3345, 0.5924], ["Si", 0.1667, 0.6654, 0.5499], ["Si", 0.3326, 0.9998, 0.5499], ["Si", 0.1683, 0.1692, 0.5509], ["Si", 0.3337, 0.4985, 0.5514], ["Si", 0.5007, 0.8336, 0.5502], ["Si", 0.5001, 0.3336, 0.5504], ["Si", 0.666, 0.6673, 0.5498], ["Si", 0.8348, 0.9996, 0.5494], ["Si", 0.6666, 0.166, 0.5492], ["Si", 0.8334, 0.5004, 0.5493], ["Si", 0.0007, 0.8335, 0.5492], ["Si", 0.0006, 0.3337, 0.5503], ["C", 0.1667, 0.5, 0.5361], ["C", 0.3333, 0.8333, 0.5361], ["C", 0.1667, 1.0, 0.5361], ["C", 0.3333, 0.3333, 0.5361], ["C", 0.5, 0.6667, 0.5361], ["C", 0.5, 0.1667, 0.5361], ["C", 0.6667, 0.5, 0.5361], ["C", 0.8333, 0.8333, 0.5361], ["C", 0.6667, 1.0, 0.5361], ["C", 0.8333, 0.3333, 0.5361], ["C", 0.0, 0.6667, 0.5361], ["C", 0.0, 0.1667, 0.5361], ["Si", 0.1667, 0.5, 0.4943], ["Si", 0.3333, 0.8333, 0.4943], ["Si", 0.1667, 1.0, 0.4943], ["Si", 0.3333, 0.3333, 0.4943], ["Si", 0.5, 0.6667, 0.4943], ["Si", 0.5, 0.1667, 0.4943], ["Si", 0.6667, 0.5, 0.4943], ["Si", 0.8333, 0.8333, 0.4943], ["Si", 0.6667, 1.0, 0.4943], ["Si", 0.8333, 0.3333, 0.4943], ["Si", 0.0, 0.6667, 0.4943], ["Si", 0.0, 0.1667, 0.4943], ["C", 0.1667, 0.6667, 0.4803], ["C", 0.3333, 0.0, 0.4803], ["C", 0.1667, 0.1667, 0.4803], ["C", 0.3333, 0.5, 0.4803], ["C", 0.5, 0.8333, 0.4803], ["C", 0.5, 0.3333, 0.4803], ["C", 0.6667, 0.6667, 0.4803], ["C", 0.8333, 0.0, 0.4803], ["C", 0.6667, 0.1667, 0.4803], ["C", 0.8333, 0.5, 0.4803], ["C", 0.0, 0.8333, 0.4803], ["C", 0.0, 0.3333, 0.4803], ["Si", 0.1667, 0.6667, 0.4386], ["Si", 0.3333, 0.0, 0.4386], ["Si", 0.1667, 0.1667, 0.4386], ["Si", 0.3333, 0.5, 0.4386], ["Si", 0.5, 0.8333, 0.4386], ["Si", 0.5, 0.3333, 0.4386], ["Si", 0.6667, 0.6667, 0.4386], ["Si", 0.8333, 0.0, 0.4386], ["Si", 0.6667, 0.1667, 0.4386], ["Si", 0.8333, 0.5, 0.4386], ["Si", 0.0, 0.8333, 0.4386], ["Si", 0.0, 0.3333, 0.4386], ["C", 1.0, 0.5, 0.4248], ["C", 0.1667, 0.8333, 0.4248], ["C", 0.0, 0.0, 0.4248], ["C", 0.1667, 0.3333, 0.4248], ["C", 0.3333, 0.6667, 0.4248], ["C", 0.3333, 0.1667, 0.4248], ["C", 0.5, 0.5, 0.4248], ["C", 0.6667, 0.8333, 0.4248], ["C", 0.5, 1.0, 0.4248], ["C", 0.6667, 0.3333, 0.4248], ["C", 0.8333, 0.6667, 0.4248], ["C", 0.8333, 0.1667, 0.4248], ["Si", 1.0, 0.5, 0.383], ["Si", 0.1667, 0.8333, 0.383], ["Si", 0.0, 0.0, 0.383], ["Si", 0.1667, 0.3333, 0.383], ["Si", 0.3333, 0.6667, 0.383], ["Si", 0.3333, 0.1667, 0.383], ["Si", 0.5, 0.5, 0.383], ["Si", 0.6667, 0.8333, 0.383], ["Si", 0.5, 1.0, 0.383], ["Si", 0.6667, 0.3333, 0.383], ["Si", 0.8333, 0.6667, 0.383], ["Si", 0.8333, 0.1667, 0.383], ["C", 0.1667, 0.6667, 0.3691], ["C", 0.3333, 0.0, 0.3691], ["C", 0.1667, 0.1667, 0.3691], ["C", 0.3333, 0.5, 0.3691], ["C", 0.5, 0.8333, 0.3691], ["C", 0.5, 0.3333, 0.3691], ["C", 0.6667, 0.6667, 0.3691], ["C", 0.8333, 0.0, 0.3691], ["C", 0.6667, 0.1667, 0.3691], ["C", 0.8333, 0.5, 0.3691], ["C", 0.0, 0.8333, 0.3691], ["C", 0.0, 0.3333, 0.3691], ["H", 0.1667, 0.6667, 0.3454], ["H", 0.3333, 0.0, 0.3454], ["H", 0.1667, 0.1667, 0.3454], ["H", 0.3333, 0.5, 0.3454], ["H", 0.5, 0.8333, 0.3454], ["H", 0.5, 0.3333, 0.3454], ["H", 0.6667, 0.6667, 0.3454], ["H", 0.8333, 0.0, 0.3454], ["H", 0.6667, 0.1667, 0.3454], ["H", 0.8333, 0.5, 0.3454], ["H", 0.0, 0.8333, 0.3454], ["H", 0.0, 0.3333, 0.3454], ["Si", 0.9937, 0.4976, 0.9998], ["Si", 0.1632, 0.8334, 0.0003], ["Si", 0.9983, 0.999, 0.0004], ["Si", 0.1648, 0.3353, 0.0005], ["Si", 0.3308, 0.666, 0.0011], ["Si", 0.3286, 0.1635, 0.9993], ["Si", 0.4962, 0.4989, 0.9998], ["Si", 0.6609, 0.8322, 0.9992], ["Si", 0.4957, 0.994, 0.9992], ["Si", 0.6642, 0.3342, 0.9994], ["Si", 0.8319, 0.6684, 0.0006], ["Si", 0.8309, 0.1647, 0.0008], ["C", 0.1624, 0.6657, 0.013], ["C", 0.3326, 0.9991, 0.0135], ["C", 0.1645, 0.1678, 0.0137], ["C", 0.3308, 0.4992, 0.0146], ["C", 0.4976, 0.832, 0.0146], ["C", 0.4956, 0.331, 0.0128], ["C", 0.6633, 0.6669, 0.013], ["C", 0.8301, 0.9967, 0.0132], ["C", 0.6625, 0.1645, 0.0127], ["C", 0.8302, 0.5, 0.0144], ["C", 0.9981, 0.8336, 0.0147], ["C", 0.9977, 0.333, 0.0141], ["Si", 0.1655, 0.6665, 0.0553], ["Si", 0.3337, 1.0, 0.0553], ["Si", 0.1665, 0.1672, 0.0555], ["Si", 0.3329, 0.4996, 0.0558], ["Si", 0.4999, 0.8332, 0.0558], ["Si", 0.4989, 0.3325, 0.0551], ["Si", 0.6658, 0.6669, 0.0552], ["Si", 0.8326, 0.9988, 0.0553], ["Si", 0.6655, 0.1662, 0.055], ["Si", 0.8329, 0.4999, 0.0556], ["Si", 0.9996, 0.8332, 0.0558], ["Si", 0.9998, 0.3335, 0.0556], ["C", 0.1667, 0.5, 0.0694], ["C", 0.3333, 0.8333, 0.0694], ["C", 0.1667, 1.0, 0.0694], ["C", 0.3333, 0.3333, 0.0694], ["C", 0.5, 0.6667, 0.0694], ["C", 0.5, 0.1667, 0.0694], ["C", 0.6667, 0.5, 0.0694], ["C", 0.8333, 0.8333, 0.0694], ["C", 0.6667, 1.0, 0.0694], ["C", 0.8333, 0.3333, 0.0694], ["C", 0.0, 0.6667, 0.0694], ["C", 0.0, 0.1667, 0.0694], ["Si", 0.1667, 0.5, 0.1113], ["Si", 0.3333, 0.8333, 0.1113], ["Si", 0.1667, 1.0, 0.1113], ["Si", 0.3333, 0.3333, 0.1113], ["Si", 0.5, 0.6667, 0.1113], ["Si", 0.5, 0.1667, 0.1113], ["Si", 0.6667, 0.5, 0.1113], ["Si", 0.8333, 0.8333, 0.1113], ["Si", 0.6667, 1.0, 0.1113], ["Si", 0.8333, 0.3333, 0.1113], ["Si", 0.0, 0.6667, 0.1113], ["Si", 0.0, 0.1667, 0.1113], ["C", 0.1667, 0.6667, 0.1252], ["C", 0.3333, 0.0, 0.1252], ["C", 0.1667, 0.1667, 0.1252], ["C", 0.3333, 0.5, 0.1252], ["C", 0.5, 0.8333, 0.1252], ["C", 0.5, 0.3333, 0.1252], ["C", 0.6667, 0.6667, 0.1252], ["C", 0.8333, 0.0, 0.1252], ["C", 0.6667, 0.1667, 0.1252], ["C", 0.8333, 0.5, 0.1252], ["C", 0.0, 0.8333, 0.1252], ["C", 0.0, 0.3333, 0.1252], ["Si", 0.1667, 0.6667, 0.1669], ["Si", 0.3333, 0.0, 0.1669], ["Si", 0.1667, 0.1667, 0.1669], ["Si", 0.3333, 0.5, 0.1669], ["Si", 0.5, 0.8333, 0.1669], ["Si", 0.5, 0.3333, 0.1669], ["Si", 0.6667, 0.6667, 0.1669], ["Si", 0.8333, 0.0, 0.1669], ["Si", 0.6667, 0.1667, 0.1669], ["Si", 0.8333, 0.5, 0.1669], ["Si", 0.0, 0.8333, 0.1669], ["Si", 0.0, 0.3333, 0.1669], ["C", 1.0, 0.5, 0.1807], ["C", 0.1667, 0.8333, 0.1807], ["C", 0.0, 0.0, 0.1807], ["C", 0.1667, 0.3333, 0.1807], ["C", 0.3333, 0.6667, 0.1807], ["C", 0.3333, 0.1667, 0.1807], ["C", 0.5, 0.5, 0.1807], ["C", 0.6667, 0.8333, 0.1807], ["C", 0.5, 1.0, 0.1807], ["C", 0.6667, 0.3333, 0.1807], ["C", 0.8333, 0.6667, 0.1807], ["C", 0.8333, 0.1667, 0.1807], ["Si", 1.0, 0.5, 0.2225], ["Si", 0.1667, 0.8333, 0.2225], ["Si", 0.0, 0.0, 0.2225], ["Si", 0.1667, 0.3333, 0.2225], ["Si", 0.3333, 0.6667, 0.2225], ["Si", 0.3333, 0.1667, 0.2225], ["Si", 0.5, 0.5, 0.2225], ["Si", 0.6667, 0.8333, 0.2225], ["Si", 0.5, 1.0, 0.2225], ["Si", 0.6667, 0.3333, 0.2225], ["Si", 0.8333, 0.6667, 0.2225], ["Si", 0.8333, 0.1667, 0.2225], ["C", 0.1667, 0.6667, 0.2365], ["C", 0.3333, 0.0, 0.2365], ["C", 0.1667, 0.1667, 0.2365], ["C", 0.3333, 0.5, 0.2365], ["C", 0.5, 0.8333, 0.2365], ["C", 0.5, 0.3333, 0.2365], ["C", 0.6667, 0.6667, 0.2365], ["C", 0.8333, 0.0, 0.2365], ["C", 0.6667, 0.1667, 0.2365], ["C", 0.8333, 0.5, 0.2365], ["C", 0.0, 0.8333, 0.2365], ["C", 0.0, 0.3333, 0.2365], ["H", 0.1667, 0.6667, 0.2601], ["H", 0.3333, 0.0, 0.2601], ["H", 0.1667, 0.1667, 0.2601], ["H", 0.3333, 0.5, 0.2601], ["H", 0.5, 0.8333, 0.2601], ["H", 0.5, 0.3333, 0.2601], ["H", 0.6667, 0.6667, 0.2601], ["H", 0.8333, 0.0, 0.2601], ["H", 0.6667, 0.1667, 0.2601], ["H", 0.8333, 0.5, 0.2601], ["H", 0.0, 0.8333, 0.2601], ["H", 0.0, 0.3333, 0.2601], ["O", 0.2393, 0.0291, 0.8529], ["Si", 0.5556, 0.8899, 0.9416], ["O", 0.018, 0.9996, 0.9642], ["O", 0.4979, 0.0146, 0.6409], ["Zr", 0.343, 0.5187, 0.9386], ["O", 0.7595, 0.3983, 0.8308], ["O", 0.4821, 0.499, 0.9638], ["Si", 0.3547, 0.6655, 0.8214], ["O", 0.6985, 0.8656, 0.642], ["O", 0.6647, 0.0116, 0.6866], ["O", 0.719, 0.0605, 0.7854], ["O", 0.6617, 0.7998, 0.7407], ["Si", 0.8204, 0.1985, 0.7645], ["O", 0.1602, 0.8531, 0.9642], ["Zr", 0.3017, 0.1958, 0.8293], ["N", 0.5388, 0.1747, 0.6936], ["O", 0.9807, 0.2318, 0.7584], ["Si", 0.6262, 0.0588, 0.8847], ["O", 0.836, 0.3465, 0.78], ["N", 0.139, 0.3514, 0.6492], ["O", 0.4374, 0.8473, 0.7566], ["O", 0.1671, 0.3525, 0.9632], ["Si", 0.0632, 0.9662, 0.7788], ["Zr", 0.9731, 0.1654, 0.8631], ["O", 0.9833, 0.2733, 0.8239], ["O", 0.4899, 0.9674, 0.9627], ["O", 0.15, 0.5014, 0.914], ["Si", 0.7787, 0.009, 0.6631], ["N", 0.859, 0.3038, 0.6846], ["O", 0.5274, 0.2946, 0.7468], ["O", 0.3421, 0.6683, 0.6419], ["Si", 0.3625, 0.4516, 0.8652], ["N", 0.9392, 0.0854, 0.6839], ["O", 0.473, 0.6348, 0.8015], ["O", 0.1912, 0.5788, 0.8091], ["Zr", 0.2643, 0.5552, 0.678], ["O", 0.9114, 0.8823, 0.7972], ["O", 0.2101, 0.297, 0.8557], ["O", 0.0065, 0.1954, 0.9048], ["O", 0.2883, 0.1877, 0.7093], ["Si", 0.0083, 0.2691, 0.6772], ["O", 0.1373, 0.8656, 0.783], ["N", 0.2367, 0.749, 0.8807], ["O", 0.1628, 0.6624, 0.6892], ["O", 0.6891, 0.3235, 0.6394], ["O", 0.6998, 0.4883, 0.9007], ["Si", 0.5683, 0.5604, 0.8167], ["Si", 0.1523, 0.7937, 0.6752], ["O", 0.4544, 0.75, 0.9162], ["Si", 0.3986, 0.7566, 0.8815], ["O", 0.3376, 0.6663, 0.9654], ["Si", 0.4243, 0.167, 0.7221], ["Zr", 0.6421, 0.3197, 0.7953], ["O", 0.4393, 0.6456, 0.7022], ["O", 0.0378, 0.9978, 0.6399], ["O", 0.5543, 0.5197, 0.6442], ["O", 0.9771, 0.4836, 0.9636], ["Zr", 0.3464, 0.9377, 0.7819], ["O", 0.9113, 0.9617, 0.8528], ["Si", 0.4321, 0.0834, 0.6635], ["Si", 0.7102, 0.6052, 0.663], ["N", 0.4696, 0.4235, 0.8401], ["Zr", 0.7391, 0.363, 0.8777], ["O", 0.1538, 0.8025, 0.6397], ["Si", 0.1573, 0.9939, 0.9502], ["Si", 0.8779, 0.8243, 0.832], ["O", 0.9962, 0.481, 0.8649], ["Si", 0.8261, 0.4128, 0.6621], ["Zr", 0.0995, 0.028, 0.6811], ["O", 0.6532, 0.0144, 0.9174], ["O", 0.8347, 0.6709, 0.9648], ["O", 0.0546, 0.0158, 0.7452], ["O", 0.3543, 0.1586, 0.6439], ["O", 0.7773, 0.1542, 0.8669], ["O", 0.2914, 0.9583, 0.6818], ["O", 0.8269, 0.142, 0.639], ["O", 0.3022, 0.1386, 0.9631], ["O", 0.8362, 0.6877, 0.6388], ["Si", 0.5084, 0.4351, 0.755], ["O", 0.6704, 0.3506, 0.9637], ["O", 0.7058, 0.704, 0.8303], ["Zr", 0.1522, 0.2373, 0.7416], ["O", 0.84, 0.1631, 0.9651], ["O", 0.1453, 0.9794, 0.9149], ["O", 0.9711, 0.7579, 0.8458], ["O", 0.4496, 0.1433, 0.8041], ["Zr", 0.975, 0.3032, 0.9368], ["Zr", 0.8125, 0.5135, 0.9385], ["N", 0.6073, 0.4895, 0.7866], ["O", 0.1299, 0.3519, 0.705], ["O", 0.6456, 0.8377, 0.9623], ["O", 0.3391, 0.3857, 0.7587], ["O", 0.3564, 0.031, 0.7437], ["O", 0.0278, 0.8227, 0.6888], ["O", 0.5619, 0.1681, 0.8836], ["O", 0.767, 0.5065, 0.6799], ["O", 0.9708, 0.5003, 0.6414], ["O", 0.9973, 0.6531, 0.9069], ["Si", 0.094, 0.587, 0.8933], ["O", 0.8436, 0.3543, 0.9139], ["Zr", 0.5905, 0.8477, 0.7768], ["Zr", 0.119, 0.8573, 0.8801], ["Zr", 0.9831, 0.4452, 0.8204], ["O", 0.5248, 0.9073, 0.8679], ["O", 0.707, 0.7174, 0.6867], ["O", 0.1686, 0.1282, 0.7938], ["O", 0.388, 0.4552, 0.8998], ["Si", 0.5969, 0.6838, 0.7142], ["N", 0.3759, 0.6193, 0.8568], ["Si", 0.6975, 0.1676, 0.7004], ["O", 0.7188, 0.1708, 0.7357], ["O", 0.4238, 0.8356, 0.8125], ["O", 0.5792, 0.5347, 0.727]]}, "definitions": "The barrier for holes is the channel's valence edge less the insulator's, and that for electrons is the insulator's conduction edge less the channel's. By our own rule, the glass's valence edge passes over one filled level for every 20 anions, which in oxides usually puts it 0.2 to 0.7 eV under the highest, and with nitrogen can put it further. Its conduction edge passes over up to as many empty levels that are spread over fewer than ten atoms.", "run_times": ["r²SCAN and HSE06 on the channel's crystal (8 atoms): 8 s on 16 vCPUs (Intel Xeon).", "melt, quench and vibrations of the glass with PET-MAD, 6 runs (110 atoms): 1,999 to 2,077 s each on 4 vCPUs (AMD EPYC).", "r²SCAN relaxation of the glass in the DFT code, 6 runs (110 atoms): 209 to 580 s each on 16 vCPUs (Intel Xeon).", "levels of the glass in the DFT code, once with HSE06 and twice with dielectric-dependent PBE0, 6 runs (110 atoms): 206 to 447 s each on 16 vCPUs (AMD EPYC, Intel Xeon).", "melt and quench of the insulator on the channel with PET-MAD, 10 runs (281 atoms): 1,031 to 1,779 s each on 16 vCPUs (AMD EPYC).", "r²SCAN relaxation of the stack in the DFT code, 10 runs (377 atoms): 197 to 498 s each on 16 vCPUs (AMD EPYC, Intel Xeon)."]}